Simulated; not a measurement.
{"formula": "TlAc4I5", "space_group": "C2/m", "property": "plasma frequency and Fermi velocity", "method": {"name": "r²SCAN+rVV10", "program": "The DFT code and BoltzTraP2 26.3.1", "known_error": "In our tests on 28 metals, its plasma frequencies missed the measured ones by 13% in the median and were mostly too high, most of all in the magnets Fe and FeSn, at 1.7 and 2.6 times the measured."}, "notes": ["BoltzTraP2 interpolated the bands from 1102 irreducible k-points. The sums over the Fermi surface are at 300 K, without spin–orbit coupling. The plasma frequency is Drude's, unscreened. All electrons are taken to have one mean free path λ, which isn't calculated. Correlations that make electrons heavier are left out."], "values": {"plasma_frequency_eV": 2.43, "rms_fermi_velocity_1e5_m_per_s": 4.52, "resistivity_times_mean_free_path_1e-16_ohm_m2": 38.5, "lowest_plasma_frequency_eV": 1.18, "highest_plasma_frequency_eV": 2.86, "resistivity_times_mean_free_path_along_best_axis_1e-16_ohm_m2": 26.7, "resistivity_times_mean_free_path_along_worst_axis_1e-16_ohm_m2": 153}, "structure": {"cell": {"a": 20.308, "b": 4.691, "c": 9.443, "beta": 103.6}, "sites": [["Tl", "2a", 0, 0, 0], ["Ac", "4i", 0.1618, 0, 0.069], ["Ac", "4i", 0.4927, 0, 0.7647], ["I", "2c", 0, 0, 0.5], ["I", "4i", 0.3214, 0, 0.6634], ["I", "4i", 0.3347, 0, 0.1951]], "relaxed_in": "r²SCAN+rVV10", "starting_structure": "a calculated one from the Alexandria database"}, "ground_state": {"method": "r²SCAN+rVV10", "program": "dft", "energy_above_hull_meV_per_atom": 26, "magnetic_order": "none"}, "notes_on_the_results": {"notes": ["The plasma frequency is 2.86 eV at 2° from a, 2.85 along b and 1.18 at 2° from the normal to the ab plane, with a root mean square of 2.43. On their own k-mesh, these sums have 0.48 states per eV and atom at the Fermi level.", "The resistivity times λ is 26.7 × 10⁻¹⁶ Ω m² along b, 29.4 along a and 153 normal to the ab plane, with a harmonic mean of 38.5."]}, "run_times": {"this_property": ["r²SCAN+rVV10 single point with band energies, 7 runs (10 atoms, 120 k-points): from 23 s (bands at 58 k-points) to 2.5 min (bands at 1,102 k-points) on 16 vCPUs, summing to 11 min.", "BoltzTraP2, band interpolation and Boltzmann transport, 4 runs (10 atoms, 5 bands): from 2 s (58 irreducible k-points) to 4 s (1,102 irreducible k-points) on 4 vCPUs (AMD EPYC), summing to 10 s.", "Together these used 2.8 vCPU-hours."]}}